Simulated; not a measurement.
{"formula": "Fe3Al2", "space_group": "Fdd2", "property": "electric field gradients and quadrupole couplings", "method": {"name": "r²SCAN", "program": "dft", "known_error": "In our tests on 74 crystals, none a known magnet or with a U, 83 quadrupole couplings lay typically 10% from the measured ones, but small ones can be far off, and in four salts with nearly degenerate d orbitals Fe's Mössbauer splittings were mostly 1.6 to 3 times too large."}, "notes": ["The gradients are for atoms at rest. Vzz is the tensor's principal value of largest size. A coupling is the size of eQVzz/h, for the isotope's tabulated quadrupole moment Q (Stone, IAEA, INDC(NDS)-0833, 2021). A site's number counts its element's sites in the structure's order.", "The gradients are those of the magnetic state, whose order, uneven filling of the orbitals or slight distortion can give a site a gradient or an asymmetry that the structure's symmetry forbids. Where it makes a site's atoms differ, the largest is given. An NQR line leaves out the hyperfine field of that order, which would split it.", "The remaining notes are on the crystal's structure and ground state.", "r²SCAN puts the magnetic metals Cr, Fe and Co too low in energy beside many of their compounds, so one that has been made can seem unstable, most of all where that element is among its competing phases.", "r²SCAN can give a metal moments that are too large, or that the real one lacks, and can choose the wrong order."], "caution": "Some of these results are doubtful; see the notes after them.", "structure": {"cell": {"a": 8.737, "b": 12.414, "c": 4.671}, "sites": [["Fe", "8a", 0, 0, 0], ["Fe", "16b", 0.0333, 0.0983, 0.4624], ["Al", "16b", 0.0264, 0.1985, 0.9391]], "relaxed_in": "r²SCAN", "starting_structure": "a calculated one from the Alexandria database"}, "values": {"sites": {"Fe1": {"Vzz_1e21_V_per_m2": -3.99, "asymmetry": 0.98}, "Fe2": {"Vzz_1e21_V_per_m2": -3.23, "asymmetry": 0.55}, "Al": {"Vzz_1e21_V_per_m2": 0.84, "asymmetry": 0.51, "Vzz_axis": "at 68° to its shortest bond (to Fe)", "isotope": "27Al", "quadrupole_coupling_size_MHz": 2.99, "highest_NQR_line_MHz": 0.858}}}, "ground_state": {"method": "r²SCAN", "program": "dft", "energy_above_hull_meV_per_atom": 82, "magnetic_order": "ferromagnetic"}, "notes_on_the_results": {"notes": ["By Löwdin's projections, Al's p orbital along the axis of Vzz holds 0.83 electrons, and the two across it 0.91 each on average. These counts move charge from anions to cations, so they compare only between sites with like neighbours, and to about 0.03 electron. In our tests an imbalance of under 0.2 electron followed the gradient poorly.", "At Fe1 and Fe2, a coarser mesh of k-points may change the gradient by up to a quarter, or by 0.04 × 10²¹ V/m² where it is small.", "Where the asymmetry is near 1, Vzz's sign and axis say little."]}, "run_times": {"this_property": ["r²SCAN single point with electric field gradients, 2 runs (10 atoms, spin-polarised): 70 s (1,500 k-points) and 2.2 min (3,600 k-points) on 16 vCPUs (AMD EPYC).", "r²SCAN single point (10 atoms, 768 k-points, spin-polarised): 52 s on 16 vCPUs (AMD EPYC).", "Together these used 68 vCPU-minutes."]}}